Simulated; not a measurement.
{"formula": "Ba2P7Br", "space_group": "P2_1/m", "property": "orbital make-up of the electronic states", "method": {"name": "r²SCAN+rVV10, with Löwdin's projections of the states", "program": "our DFT code", "known_error": "In our tests on 61 crystals, our DFT code and VASP agreed within 0.05 eV on a centre and 1 point on a share nine times in ten, but another choice of orbitals often changes a share by 10 to 60% of itself, and typically moves a centre by 0.1 eV, or by 0.3 for an early metal's d and 0.7 for a metal's p."}, "notes": ["Our DFT code projects the states on free atoms' orbitals, made orthogonal by Löwdin's method, and our own script averages over energy, so counts and shares are approximate.", "A shell's centre is the mean energy of the middle 80% of its filled states, over all its element's atoms, and its marks are the means around their 10% and 90% points. Its count includes its share of the bonds, so a formally empty shell has one too.", "Energies are from the valence-band top, and states are counted down to −17 eV. A shell may have gaps between its marks, so its centre is a mean and needn't be a level. Weight in a distant band can pull a mark far out, and the centre too.", "The shares of the highest filled and the lowest empty state are means over any states that are degenerate with them. Those within 0.3 eV can differ, since a flatter band nearby can outweigh that state.", "The rest of the states lies in shells that aren't named, such as most elements' outer s, or in no orbital, as between the atoms. Most metals' empty p shells aren't projected on, so their neighbours' counts and shares take in part of that weight.", "The empty d shell of Ba is projected on for the shares, and not for the counts.", "The d shell of Ba is wide enough to take in part of the neighbours' states, so its weight in the filled states can be too high.", "These states are calculated without spin–orbit coupling, which would split Ba 5p and Br 4p.", "The remaining notes are on the crystal's structure and ground state.", "The gap in r²SCAN+rVV10 is typically 20 to 30% too narrow, by our tests."], "values": {"filled_shells": {"Ba 5p": {"electrons_per_atom": 6.0, "centre_eV": -13.04, "lower_mark_eV": -13.3, "upper_mark_eV": -12.5}, "P 3p": {"electrons_per_atom": 3.6, "centre_eV": null, "lower_mark_eV": null, "upper_mark_eV": -0.7}, "Br 4p": {"electrons_per_atom": 5.7, "centre_eV": -3.19, "lower_mark_eV": -3.9, "upper_mark_eV": -2.4}}, "shares_within_0.3_eV_of_the_valence_band_top_percent": {"P 3p": 87, "Ba 5d": 7, "Br 4p": 1, "the rest": 5}, "shares_within_0.3_eV_of_the_conduction_band_bottom_percent": {"P 3p": 55, "Ba 5d": 27, "Br 4p": 1, "the rest": 18}, "shares_of_the_highest_filled_state_percent": {"P 3p": 92, "Ba 5d": 3, "Br 4p": 1, "the rest": 5}, "shares_of_the_lowest_empty_state_percent": {"P 3p": 59, "Ba 5d": 25, "Br 4p": 1, "the rest": 14}}, "structure": {"cell": {"a": 6.323, "b": 6.851, "c": 11.892, "beta": 95.88}, "sites": [["Ba", "2e", 0.0666, 0.25, 0.352], ["Ba", "2e", 0.2869, 0.25, 0.9543], ["P", "2e", 0.4921, 0.25, 0.551], ["P", "2e", 0.8313, 0.25, 0.5929], ["P", "2e", 0.8328, 0.25, 0.7767], ["P", "4f", 0.3588, 0.079, 0.687], ["P", "4f", 0.3735, 0.5045, 0.1961], ["Br", "2e", 0.8459, 0.25, 0.0853]], "relaxed_in": "r²SCAN+rVV10", "starting_structure": "a calculated one from the Materials Project"}, "ground_state": {"method": "r²SCAN+rVV10", "program": "our DFT code", "energy_above_hull_meV_per_atom": 0, "magnetic_order": "none"}, "notes_on_the_results": {"notes": ["Part of P 3p lies far down, among the s bands, which pull its lower mark down to −9.5 eV, and can pull its centre too, which comes out at −3.26 eV, so neither is given as a value.", "The highest energy at which Ba 5p holds most of the states is −12.82 eV, and the next band begins 0.25 eV above that."]}, "run_times": {"this_property": ["Our DFT code, r²SCAN+rVV10 single point with density of states, 2 runs (20 atoms, 48 k-points, 360-point k-mesh for the density of states): 42 to 47 s each on 16 vCPUs (AMD EPYC).", "Of these, the runs added for the analysis of the shells (methods run: r²SCAN+rVV10) used 13 vCPU-minutes.", "Of these, the runs added for the analysis of the band edges (methods run: r²SCAN+rVV10) used 11 vCPU-minutes.", "A calculation may also rest on runs that weren't added for it."]}}